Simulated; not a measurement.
{"formula": "Na2CaCoCl6", "space_group": "R3", "property": "effective masses", "method": {"name": "r²SCAN+U without spin–orbit coupling or phonons, as the bare bands' conductivity masses, averaged over each edge's carriers at 300 K", "program": "The DFT code and BoltzTraP2 26.3.1"}, "notes": ["A carrier's mass is the harmonic mean over directions.", "The distance to the next band is the least at one k-point, among the states within 0.1 eV of the edge.", "A density-of-states mass is that of one band with both spins which would hold as many carriers.", "The moments are held in their order, which a real crystal may have lost at 300 K. Another order, even of nearly the same energy, can halve or double a heavy mass.", "Values are capped at 50 mₑ. A heavier mass is only rough, and the interpolation's noise can make it far too light.", "These masses can depend strongly on the U, and with the same U two codes differed by a quarter in one of our tests. Real carriers in such a crystal may hop as small polarons, which are left out.", "Coordinates of k are in the reciprocal axes of the conventional cell.", "The remaining notes are on the crystal's structure and ground state.", "In our tests on five chlorides and bromides, the gap in r²SCAN with a U was up to 1.5 eV too narrow.", "r²SCAN+U can choose the wrong magnetic order, or give one to a crystal that really has none."], "caution": "Some of these results are doubtful; see the notes after them.", "structure": {"cell": {"a": 6.794, "c": 17.875}, "sites": [["Na", "3a", 0, 0, 0], ["Na", "3a", 0, 0, 0.4976], ["Ca", "3a", 0, 0, 0.2025], ["Co", "3a", 0, 0, 0.7004], ["Cl", "9b", 0.0076, 0.3808, 0.4394], ["Cl", "9b", 0.056, 0.6922, 0.2807]], "relaxed_in": "r²SCAN+U (U = 2.3 eV on Co)", "starting_structure": "a calculated one from the Alexandria database"}, "values": {"electron_mass_mₑ": "over 50", "electron_masses_by_direction_mₑ": {"in the ab plane": "over 50", "along c": 49}, "electron_density_of_states_mass_mₑ": 10, "effective_density_of_conduction_states_at_300_K_per_cm3": 8.3e+20, "conduction_bottom_at": "Γ", "distance_to_the_next_conduction_band_of_its_spin_eV": 0.57, "distance_to_the_conduction_bottom_of_the_other_spin_eV": 2.18, "hole_mass_mₑ": 6.1, "hole_masses_by_direction_mₑ": {"in the ab plane": 6.4, "along c": 5.6}, "hole_density_of_states_mass_mₑ": 9.9, "effective_density_of_valence_states_at_300_K_per_cm3": 7.8e+20, "valence_top_at": "zone-boundary point k = (0.5, 0, 0.5)", "distance_to_the_next_valence_band_of_its_spin_eV": 0.0, "distance_to_the_valence_top_of_the_other_spin_eV": 0.03}, "ground_state": {"method": "r²SCAN+U", "program": "dft", "energy_above_hull_meV_per_atom": 34, "magnetic_order": "ferromagnetic", "kind_of_order_is_decided_in_this_method": false}, "notes_on_the_results": {"notes": ["Electrons, whose edge lies at Γ: 62 mₑ in the ab plane and 48.8 along c, with a harmonic mean of 57. Their density-of-states mass, that of one band with both spins which would hold as many carriers as all their valleys do, is 10.3 mₑ. At the edge's own wavevector, the next band of its spin lies 0.66 eV higher. Among the states within 0.1 eV of the edge, that vertical distance falls to about 0.57 eV. The other spin's edge lies about 2.18 eV higher.", "HSE06 puts the valence top near k = (0, 0.5, 0.17), so the holes' masses may differ from these.", "The remaining notes are on the crystal's structure and ground state.", "The magnetic order is undecided, since the lowest states are too close to rank with confidence."], "on_the_method": {"known_error": "We have no test on magnets or on bands as narrow as its electrons' and holes', whose masses depend strongly on the functional and the U, and whose real carriers often hop as small polarons."}}, "run_times": {"this_property": ["r²SCAN+U single point with band energies, 5 runs (10 atoms, 196 k-points, spin-polarised): from 23 s (bands at 92 k-points) to 68 s (bands at 320 k-points) on 16 vCPUs, summing to 3.4 min.", "BoltzTraP2, band interpolation and Boltzmann transport (10 atoms, 13 bands, 383 irreducible k-points): 8 s on 4 vCPUs (AMD EPYC).", "Together these used 54 vCPU-minutes."]}}